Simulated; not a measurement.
{"formula": "V5Si3", "space_group": "I4/mcm", "property": "plasma frequency and Fermi velocity", "method": {"name": "r²SCAN", "program": "The DFT code and BoltzTraP2 26.3.1", "known_error": "In our tests on 28 metals, its plasma frequencies missed the measured ones by 13% in the median and were mostly too high, most of all in the magnets Fe and FeSn, at 1.7 and 2.6 times the measured."}, "notes": ["BoltzTraP2 interpolated the bands from 1739 irreducible k-points. The sums over the Fermi surface are at 300 K, without spin–orbit coupling. The plasma frequency is Drude's, unscreened. All electrons are taken to have one mean free path λ, which isn't calculated. Correlations that make electrons heavier are left out."], "values": {"plasma_frequency_eV": 2.0, "rms_fermi_velocity_1e5_m_per_s": 1.93, "resistivity_times_mean_free_path_1e-16_ohm_m2": 26.6, "lowest_plasma_frequency_eV": 1.91, "highest_plasma_frequency_eV": 2.17, "resistivity_times_mean_free_path_along_best_axis_1e-16_ohm_m2": 26.6, "resistivity_times_mean_free_path_along_worst_axis_1e-16_ohm_m2": 26.8}, "measured": ["Measured: plasma energy 2.9 eV (Drude fit to optical constants)."], "structure": {"cell": {"a": 9.35, "c": 4.697}, "sites": [["V", "4b", 0, 0.5, 0.25], ["V", "16k", 0.0745, 0.2246, 0], ["Si", "4a", 0, 0, 0.25], ["Si", "8h", 0.1659, 0.6659, 0]], "relaxed_in": "r²SCAN", "starting_structure": "a measured one from the Crystallography Open Database"}, "ground_state": {"method": "r²SCAN", "program": "dft", "energy_above_hull_meV_per_atom": 0, "magnetic_order": "none"}, "notes_on_the_results": {"notes": ["The plasma frequency is 1.91 eV in the ab plane and 2.17 along c, with a root mean square of 2.00.", "The resistivity times λ is 26.6 × 10⁻¹⁶ Ω m² in the ab plane and 26.8 along c, with a harmonic mean of 26.6."]}, "run_times": {"this_property": ["r²SCAN single point with band energies, 10 runs (16 atoms, 320 k-points): from 5 s (bands at 46 k-points) to 43 s (bands at 869 k-points) on 16 vCPUs (AMD EPYC), summing to 3.9 min.", "BoltzTraP2, band interpolation and Boltzmann transport, 5 runs (16 atoms, 9 bands): from 4 s (46 irreducible k-points) to 30 s (1,739 irreducible k-points) on 4 vCPUs (AMD EPYC), summing to 51 s.", "Together these used 66 vCPU-minutes."]}}